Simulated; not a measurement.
{"film": "amorphous In–Ga–Zn oxide (In:Ga:Zn = 2:1:1)", "defect": "an oxygen vacancy", "method": "Plane-wave PAW DFT in VASP 6.6.1, with the potentials In_d, Ga_d_GW, Zn, O and H, at 450 eV, in a periodic amorphous cell of about 72 metal atoms, made self-consistent at the one k-point (¼, ¼, ¼). Each run begins with a rough one in PBEsol, which in a charged cell gives a BRMIX warning, as it starts from neutral atoms. Every run is a single point at a structure that r²SCAN relaxed in our DFT code, in a cell that a learned potential had quenched. A defect's structure is a minimum from a search about one site. It needn't be the lowest there, nor its charge the stable one. The cell has one defect for about 100 O, and a uniform background cancels any charge. Its O are matched to the perfect film's by the least movement, which also names any vacant site, and a distance from the defect is from the nearest of that site and its H. r²SCAN and LAK are meta-GGAs, and HSE06 is a screened hybrid. A quadrupole coupling, as NMR sees it, is C_Q = eQV_zz/h, where V_zz is the largest principal value in size of the electric field gradient at the nucleus, with the atoms at rest and no spin. η is that tensor's asymmetry, from 0 to 1, and near 1 the sign of C_Q means little. Q is 2.85783 for ²H, −25.58 for ¹⁷O, 772 for ¹¹⁵In, 107 for ⁷¹Ga and 122 for ⁶⁷Zn, in mb (Pyykkö, Mol. Phys. 116, 1328, 2018), the last good to 8%. The cores are frozen, so their polarisation is left out. The atoms described are any H, any hydroxyl's O, the nearest metal to any H on metal and, where electrons are trapped, the nearby metal or pair of metals whose spheres gain most s electrons in r²SCAN. Beside an H, those must also match the metals that hold the electrons in our DFT code. If that leaves no O or no metal, the most changed one is added, which is that within 4 Å whose 1s level the defect moves most, up or down. In, Ga and Zn count as bonded to O within 2.65, 2.35 and 2.5 Å, and to H within 2.45, 2.2 and 2.25, and H to O within 1.3.", "film's_making": "The film is modelled by 8 cubic, periodic and stoichiometric cells of 171 atoms, with no surface and no hydrogen of their own. A learned potential cooled each from a melt, at 10 K/ps from 1,900 to 700 K, at no pressure. r²SCAN relaxed the cells to zero pressure, though a cube keeps a shear stress of about 1 GPa, and aged them: it put a vacancy (neutral, and +2) or a proton at each O, or a hydride beside each metal atom, relaxed, undid that and relaxed again, and kept any form that was over 0.04 eV lower with no O–O or metal–metal bond. A wider search can still find lower ones. A sputtered or ALD film isn't made so, and its structure may differ.", "known_errors": "Against PySCF's r²SCAN with all electrons in 11 small molecules, the gradients at In, Ga and Zn were on average 10 to 12% too small with the usual potentials, and 2 to 4% with semicore ones, which free the next s and p shells. With either they were about 4% too small at O, and 3% too large at H. In four cells of amorphous InGaZnO₄, semicore potentials raised In's by 10%, Ga's by 9% and Zn's by 4%. No value here is corrected for that. In five defects' cells with the usual potentials, a cutoff of 600 eV or four k-points moved an element's in r²SCAN by under 1% on average. No larger cell was tried, and no second code has repeated a film.", "lab_check": "Against seven measured couplings of Zn, Ga and O in crystalline oxides and hydroxides, r²SCAN's median miss was 20%, which misses our bar of 15%, LAK's 20% and HSE06's 18%. r²SCAN's were 20 to 26% too small at three Ga, 43% at the one Zn, and up to 17% too large at three O. With semicore potentials, which we tried afterwards, its median miss was 18%. We found none at In or H, or in a film.", "series": "Quadrupole couplings: oxygen vacancies in amorphous In–Ga–Zn oxide (In:Ga:Zn = 2:1:1)", "cell": {"name": "cell 1, site 74", "atoms_with_no_defect": "In36 Ga18 Zn18 O99", "side_Å": 13.07, "film's_density_g/cm³": 6.1}, "charge": "0", "metals_about_the_vacant_site_in_the_perfect_film": "In2Zn2", "atoms_within_4_Å_of_the_defect_or_described_below,_by_their_numbers_in_this_cell,_xyz_in_Å": "the vacant site: 0.00 0.00 0.00; Zn 69: -0.63 -1.40 0.35; Zn 58: -0.07 0.71 1.71; In 14: 1.25 -0.04 -1.70; In 4: -1.99 0.78 -1.33; O 83: -1.73 -1.36 -1.44; O 109: -0.23 1.55 -2.15; O 77: -2.48 1.28 0.63; O 142: 1.84 1.22 1.87; O 74: 2.45 1.52 -0.85; O 89: -2.29 -1.63 1.48; O 148: -0.12 -0.69 3.18; O 116: 2.17 -2.00 -1.52; Ga 38: 2.14 2.58 0.64; O 123: -0.87 2.24 2.66; O 166: -0.23 -3.54 0.54; O 117: 2.80 -1.57 1.69; Ga 53: 3.34 0.15 1.68; O 158: 0.62 -1.02 -3.55; O 168: 0.84 3.79 0.34; Zn 64: 1.53 -1.72 3.15", "about_this_form": ["In r²SCAN this form's highest filled level lies 0.3 to 0.7 eV under the conduction edge. "], "nuclei": [{"nucleus": "¹⁷O of atom 77", "is": "the most changed O within 4 Å", "neighbours_(and_how_many_O_each_metal_has)": "In at 2.08 Å (5 O), In at 2.13 Å (6 O), In at 2.16 Å (5 O)", "from_the_defect_Å": 2.86, "in_the_perfect_film": "In at 2.08 Å (5 O), In at 2.11 Å (6 O), In at 2.14 Å (5 O)", "moved_from_there_Å": 0.18, "in_the_perfect_film_in_r²SCAN": {"C_Q_MHz": 5.44, "η": 0.47}, "C_Q_MHz": {"r²SCAN": 4.22, "LAK": 4.03, "HSE06": 4.53}, "η": {"r²SCAN": 0.7, "LAK": 0.69, "HSE06": 0.67}}, {"nucleus": "⁶⁷Zn of atom 69", "is": "a metal with a share of the trapped electrons", "neighbours": "O at 2.02, 2.10 and 2.18 Å; nearest metal Zn at 2.57 Å", "from_the_defect_Å": 1.58, "in_the_perfect_film": "O at 1.91, 1.96, 2.00 and 2.08 Å; nearest metal In at 2.94 Å", "moved_from_there_Å": 0.33, "s_electrons_gained_in_r²SCAN": 0.08, "in_the_perfect_film_in_r²SCAN": {"C_Q_MHz": -21.6, "η": 0.93}, "C_Q_MHz": {"r²SCAN": -14.6, "LAK": -15.8, "HSE06": -16.1}, "η": {"r²SCAN": 0.28, "LAK": 0.26, "HSE06": 0.24}}, {"nucleus": "¹¹⁵In of atom 14", "is": "a metal with a share of the trapped electrons", "neighbours": "O at 2.15, 2.18, 2.19, 2.22 and 2.33 Å; nearest metal Ga at 3.06 Å", "from_the_defect_Å": 2.11, "in_the_perfect_film": "O at 2.15, 2.18, 2.19, 2.20, 2.20 and 2.27 Å; nearest metal Ga at 3.03 Å", "moved_from_there_Å": 0.11, "s_electrons_gained_in_r²SCAN": 0.05, "in_the_perfect_film_in_r²SCAN": {"C_Q_MHz": -139, "η": 0.61}, "C_Q_MHz": {"r²SCAN": 185, "LAK": 175, "HSE06": 189}, "η": {"r²SCAN": 0.91, "LAK": 0.95, "HSE06": 0.94}}], "other_atoms_within_4_Å": {"columns": "the atom (and its neighbours), its distance from the defect in Å, C_Q in MHz in the perfect film in r²SCAN, the same here in r²SCAN, LAK and HSE06, and η here in r²SCAN", "rows": ["Zn 58 (3 O, was 4 O) 1.85 -15.5 10.5 10.6 10.5 0.68", "In 4 (5 O) 2.51 141 -157 -155 -164 0.48", "O 83 (In2GaZn) 2.63 1.17 -1.76 -1.63 -1.79 0.43", "O 109 (In2Ga) 2.66 5.45 5.82 5.42 6.04 0.58", "O 142 (Ga2Zn) 2.90 3.79 4.14 3.85 4.35 0.79", "O 74 (In2Ga) 3.01 4.44 4.65 4.26 4.90 0.45", "O 89 (In2GaZn, was InGaZn) 3.18 3.78 -3.11 -3.00 -3.24 0.73", "O 148 (Ga2Zn2) 3.25 1.77 1.86 1.77 1.96 0.62", "O 116 (In2Ga) 3.32 5.16 5.04 4.68 5.23 0.13", "Ga 38 (4 O) 3.41 -14.4 -16.0 -15.9 -16.5 0.86", "O 123 (InGaZn) 3.58 5.44 5.33 4.95 5.56 0.55", "O 166 (In3Zn) 3.59 3.84 3.71 3.48 3.88 0.17", "O 117 (InGaZn) 3.63 4.45 4.51 4.24 4.66 0.55", "Ga 53 (4 O) 3.74 18.9 18.4 18.6 19.4 0.15", "O 158 (In2Zn) 3.75 1.86 1.92 1.77 2.04 0.59", "O 168 (InGaZn) 3.90 4.16 4.26 3.93 4.46 0.90", "Zn 64 (4 O) 3.90 13.7 14.2 14.4 14.4 0.50"]}, "run_times": ["r²SCAN ground state, with core levels and field gradients, in VASP, 2 runs (170 to 171 atoms): 657 to 726 s each on 16 vCPUs (AMD EPYC).", "LAK ground state, with core levels and field gradients, in VASP (170 atoms): 2,157 s on 16 vCPUs (Intel Xeon).", "HSE06 ground state, with core levels and field gradients, in VASP (170 atoms): 2,334 s on 16 vCPUs (AMD EPYC)."]}